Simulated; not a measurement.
{"property": "core-level binding energies and their shifts (XPS)", "surface": "amorphous SiO₂ with 4.1 OH per nm²", "species": "What this step leaves on the surface.", "step": "Later ligand exchange, on amorphous SiO₂ with 4.1 OH per nm²: first WCl₆ binds at O–H and loses Cl as HCl; and in this step the grafted group loses Cl as HCl to another O–H", "equation": "O–H* + O–WCl₅* → (O)₂WCl₄* + HCl", "notation": "A star marks what is bound to the surface. The atoms before a grafted atom count the surface's hydrogens that its ligands have taken, and it may be bonded to more.", "molecules": ["WCl₆, tungsten hexachloride", "HCl, hydrogen chloride"], "series": ["Core levels after a step on amorphous SiO₂ with 4.1 OH per nm²: first WL₆ binds at O–H and loses L as HL; and in this step the grafted group loses L as HL to another O–H, changing the ligand L", "Core levels after a step on amorphous SiO₂ with 4.1 OH per nm²: first a precursor of W binds at O–H and loses Cl as HCl; and in this step the grafted group loses Cl as HCl to another O–H, changing the rest of the precursor"], "slab": "The slab was cut from a glass that the learned potential PET-MAD-S 1.6 quenched from the melt, and that r²SCAN+rVV10 relaxed to zero stress. Its lower part is held, and the cut bonds there are capped with H or OH. That potential chose which silanols to condense, and annealed the top, and r²SCAN+rVV10 then chose among several forms. Here its cell has 60 O, 29 Si, 10 H, W and 4 Cl in all, on 1.45 nm², which makes 0.69 of the added species per nm². This is one patch of 1.5 nm² of one glass, whose sites differ from each other and from other patches'. It has strained small rings, and hollows about 5 Å deep. The clean face is metastable, as a rearranged form of a slab of 101 atoms lies about 1.6 eV lower in r²SCAN+rVV10.", "definition": "A binding energy is the energy that takes one electron out of that atom's core shell, with the other electrons relaxed and the nuclei held, as in the main line of an X-ray photoelectron spectrum (XPS). It counts from the clean face's vacuum level, with the substrate's own lines held where they are on the clean face, as spectra are aligned in practice. A measured spectrum counts from the sample's Fermi level, and so lies several eV lower, so it's the distances between the lines here, the substrate's included, that compare with one. A shift is this line less the other, so that a positive one is a higher binding energy. Its initial-state part is the change in the depth of the shell's Kohn–Sham level without a hole, and its final-state part is the rest, which is negative where the hole is better screened. Satellites, multiplets and vibrations are left out.", "method": "Plane-wave PAW DFT in VASP 6.6.1, in r²SCAN, HSE06 and PBEsol, all on that one structure, with a cutoff of 450 eV, real-space projectors, Gaussian smearing of 0.05 eV, the Γ point, and the Coulomb kernel cut off across the vacuum. The PAW files are O, Si_GW, H, W_sv_GW and Cl_GW. Each energy is the difference of two self-consistent total energies, with and without the hole (ΔSCF). The hole is spherical and has no spin, and the rest of the core is frozen. The runs have no spin. The electron leaves the slab. Our own classical correction turns the thin slab, with a hole in every cell, into a thick solid with one hole. It treats the hole as a charge in a layered dielectric (after Komsa and Pasquarello, Phys. Rev. Lett. 110, 095505, 2013), whose permittivity is the slab's own answer to a field in r²SCAN. With a hole the bands' fillings are held, with few or no empty bands, so VASP's warnings of too few bands and of their order are expected. The energy is minimised until a step gains under 3 meV, or for at most 16 steps (twice, if those still gain over 30), in PBEsol from the ground state's orbitals, and then in each other functional from the last one's. That aims at the state which grows out of the ground state, though where the hole pulls an empty level down, electrons can drift into it. Charges are Bader's, from critic2, and count the hole's own. They're only a rough guide to a shift, since a hole makes its atom's basin swell, and the border between two atoms of one element moves easily. So a species' gain of Bader electrons overstates what the hole draws from the slab, most of all where its atom is bonded to the surface. A bond here is a distance within about 0.4 Å of the sum of two covalent radii.", "scale": "The calculation gives only differences, so each functional is made to match one measured line of each element, which no shift depends on: W 4f7/2 at 31.4 eV from the Fermi level in tungsten (as given by the X-Ray Data Booklet), with HSE06 made to match r²SCAN on a smaller cell of it; Cl 2p3/2 at 207.39 eV in HCl gas (as given by Beach, 1985); O 1s at 539.9 eV in H2O gas (as given by Ozaki et al., 2016); Si 2p3/2 at 107.1 eV in SiH4 gas (our estimate from the 107.3 eV that Ozaki et al., 2016 give for Si 2p, which we take for the doublet's centre).", "known_errors": "Our lab check was on OH, water and small molecules on oxides, half of them on TiO₂. r²SCAN missed 14 measured shifts between two lines of one element in one sample by 0.30 eV on average, or 11% of their mean size (HSE06 by 0.31 eV and PBEsol by 0.29 eV), and by 1.1 at most, and had the right sign in 14 of the 14 of 0.2 eV or more. It missed 4 distances between lines of unlike elements by 0.34 eV on average, or 0.16% (HSE06 by 0.26 eV and PBEsol by 0.53 eV), and by 0.5 at most. That met our own marks. It had no case like this one, with such a species on this sort of substrate, so these values' errors may be larger. A transition metal's own line in a compound is less sure: r²SCAN missed 6 measured shifts of Ti, Cr, Fe and Co between gases by 0.45 eV on average, or 18% (HSE06 by 0.30 eV). The scale of W is set in a metallic crystal, and carries over to other materials less well. On such scales r²SCAN's binding energies of gases were off from measurements by -0.1 to +0.1 eV for Sn, -1.2 to -0.3 eV for Ti, -1.1 to -0.3 eV for Cr, +0.3 to +0.4 eV for Fe and +0.2 to +0.9 eV for Co (at most 0.3%), and no other element was tested. A distance between such a line and another element's has that error too, and shifts between like compounds should be surer. On the molecules by which we chose the PAW files, r²SCAN's shifts differed on average from those of all-electron PySCF, whose whole core relaxes, by 0.07 eV for W (1%; 4 molecules; 0.03 eV in the final-state part alone), 0.09 eV for Cl (3%; 7 molecules; 0.03 eV in the final-state part alone), 0.03 eV for O (2%; 8 molecules; 0.05 eV in the final-state part alone) and 0.18 eV for Si (7%; 6 molecules; 0.11 eV in the final-state part alone). In tests on a few insulators and semiconductors, a line moved by 0.03 eV on average and 0.16 at most with the holes twice as far apart, at the same coverage (21 holes, in PBEsol); by 0.03 eV on average and 0.10 at most with a thicker slab (9 holes, in PBEsol); by 0.01 eV on average and 0.08 at most with a finer k-mesh (15 holes, in PBEsol); by 0.03 eV on average and 0.13 at most with a cutoff of 600 eV and exact projectors (9 holes, in r²SCAN). Between our thin slabs of one compound, the distance of the substrate's own lines from each other varies by up to about 0.4 eV (0.7 in SrTiO₃). No shift of a surface species from a free molecule was checked against measurements, and such a one also has the error of the face's vacuum level. The lines are for this coverage, and include the field of the species in the other cells. In three PBEsol tests outside metals, a quarter of the coverage moved a line by 0.14 to 0.37 eV, or 14 to 27% of the species' change to the vacuum level. A line also depends on its structure: bonds 0.02 Å shorter moved one molecule's Hf 4f by 0.22 eV.", "substrate": {"about": "Its own lines are of a hole on one atom near the clean slab's middle, which is only 5 Å under its outermost atoms, moved by their initial-state shifts to the mean of that element's atoms there.", "binding_energy_eV": {"Si 2p3/2": {"r²SCAN": 108.86, "HSE06": 108.91, "PBEsol": 108.59}, "O 1s": {"r²SCAN": 538.2, "HSE06": 538.17, "PBEsol": 538.16}}, "standard_deviation_of_those_atoms'_levels_in_r²SCAN_eV": {"Si": 0.18, "O": 0.16}, "electronic_permittivity_in_the_slab's_middle_in_r²SCAN": 2.3, "change_of_the_vacuum_level_from_the_clean_face's_in_r²SCAN_eV": 0.33}, "lines": [{"line": "W 4f7/2", "atom": "W1", "which_is": "W in Cl4W, bonded to 4 Cl, and to 2 O of the surface", "atoms_like_it_with_itself": 1, "bond_lengths_ang": {"Cl": [2.29, 2.3, 2.31, 2.35], "surface O": [1.87, 1.89]}, "height_over_the_clean_face's_outermost_heavy_atom_ang": 0.4, "doubt": "Its energy was slow to settle, probably as electrons drifted into a level that the hole pulls down. So every functional's value may include some or all of that transfer, and a measured line may be split, or lie higher. The functionals differ by over 1 eV, which is far more than usual.", "binding_energy_eV": {"r²SCAN": 42.38, "HSE06": 42.85, "PBEsol": 41.78}, "shifts": [{"from": "free WCl6's W bonded to 6 Cl", "eV": {"r²SCAN": -0.79, "HSE06": -0.7, "PBEsol": -0.85}, "initial-state_part_in_r²SCAN_eV": -0.12, "final-state_part_in_r²SCAN_eV": -0.67}], "in_r²SCAN": {"bader_charge_without_and_with_the_hole_e": [2.75, 2.43], "species'_gain_of_bader_electrons_with_the_hole": 0.47, "correction_for_the_hole's_images_already_included_eV": 2.37}}, {"line": "Cl 2p3/2", "atom": "Cl2", "which_is": "Cl in Cl4W, bonded to W", "atoms_like_it_with_itself": 4, "bond_lengths_ang": {"W": [2.3]}, "height_over_the_clean_face's_outermost_heavy_atom_ang": 2.1, "doubt": "Its energy was slow to settle, probably as electrons drifted into a level that the hole pulls down. So every functional's value may include some or all of that transfer, and a measured line may be split, or lie higher. ", "binding_energy_eV": {"r²SCAN": 204.68, "HSE06": 204.79, "PBEsol": 204.64}, "shifts": [{"from": "free WCl6's Cl bonded to W", "eV": {"r²SCAN": -1.01, "HSE06": -0.95, "PBEsol": -1.04}, "initial-state_part_in_r²SCAN_eV": -0.52, "final-state_part_in_r²SCAN_eV": -0.49}], "in_r²SCAN": {"bader_charge_without_and_with_the_hole_e": [-0.45, 0.11], "species'_gain_of_bader_electrons_with_the_hole": 0.24, "range_of_the_like_atoms'_initial-state_shifts_from_this_one_eV": [-0.06, 0.31], "correction_for_the_hole's_images_already_included_eV": 2.46}}, {"line": "O 1s", "atom": "O3", "which_is": "surface O bonded to Si, and to W of the species", "atoms_like_it_with_itself": 2, "bond_lengths_ang": {"Si": [1.64], "species W": [1.89]}, "height_over_the_clean_face's_outermost_heavy_atom_ang": -0.5, "binding_energy_eV": {"r²SCAN": 537.68, "HSE06": 537.72, "PBEsol": 537.68}, "shifts": [{"from": "the substrate's own line", "eV": {"r²SCAN": -0.52, "HSE06": -0.45, "PBEsol": -0.49}, "initial-state_part_in_r²SCAN_eV": 0.69, "final-state_part_in_r²SCAN_eV": -1.21}], "in_r²SCAN": {"bader_charge_without_and_with_the_hole_e": [-1.29, -0.81], "range_of_the_like_atoms'_initial-state_shifts_from_this_one_eV": [0.0, 0.12], "correction_for_the_hole's_images_already_included_eV": 2.34}}], "agreement_of_the_functionals": {"shifts_whose_sign_they_agree_on": 3, "shifts_whose_sign_they_disagree_on": 0, "their_mean_span": "0.11 eV, or 14% of the shifts' mean size"}, "clean_face's_top_atoms'_binding_energies_in_r²SCAN_eV": ["O bonded to H and Si, 0.0 Å deep: 537.80", "O bonded to H and Si, 0.4 Å deep: 538.92", "O bonded to 2 Si, 2.8 Å deep: 538.15"], "structure": {"about": "In Å, with z along the outward normal. The atoms with lines are numbered, and the rest of the species and the slab's nearest atoms follow.", "cell_ang": [[12.048, 0.0, 0.0], [-0.184, 12.041, 0.0], [0.0, 0.0, 23.0]], "atoms": ["W1 0.00 0.00 0.00", "Cl2 0.43 -1.50 1.69", "O3 -0.90 -1.40 -0.88", "Cl 1.91 -0.57 -1.13", "Cl -2.05 0.55 1.01", "Cl 1.12 1.51 1.34", "Si -1.82 -2.08 -2.06", "O -0.26 1.45 -1.15", "H -4.20 -0.06 0.14", "O -1.50 -1.09 -3.27", "O -3.37 -1.94 -1.64", "O -1.49 -3.64 -2.45", "O -4.87 -0.02 -0.55", "O 1.81 -1.23 -4.40", "O -2.32 2.93 -1.49", "Si -0.76 2.92 -1.78", "O 1.66 1.44 -4.04"]}, "run_times": ["the ground state of a slab in VASP, in PBEsol and then r²SCAN and then HSE06, with its answer to a field (104 atoms): 1,325 s on 16 vCPUs (AMD EPYC).", "a core hole of a slab in VASP, in PBEsol and then r²SCAN and then HSE06, 3 runs (104 atoms): 559 to 735 s each on 16 vCPUs (AMD EPYC, Intel Xeon)."]}